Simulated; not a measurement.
{"formula": "CoNiPd4", "space_group": "C2/m", "property": "electric field gradients and quadrupole couplings", "method": {"name": "r²SCAN", "program": "our DFT code", "known_error": "These runs use our DFT code's usual PAW data, as the ground state did."}, "notes": ["The gradients are for atoms at rest. Vzz is the tensor's principal value of largest size. A coupling is the size of eQVzz/h, for the isotope's tabulated quadrupole moment Q (Stone, IAEA, INDC(NDS)-0833, 2021). A site's number counts its element's sites in the structure's order.", "The gradients are those of the magnetic state, whose order, uneven filling of the orbitals or slight distortion can give a site a gradient or an asymmetry that the structure's symmetry forbids. Where it makes a site's atoms differ, the largest is given. An NQR line leaves out the hyperfine field of that order, which would split it.", "The remaining notes are on the crystal's structure and ground state.", "r²SCAN puts the magnetic metals Cr, Fe and Co too low in energy beside many of their compounds, so one that has been made can seem unstable, most of all where that element is among its competing phases.", "r²SCAN can give a metal moments that are too large, or that the real one lacks, and can choose the wrong order."], "caution": "Some of these results are doubtful; see the notes after them.", "structure": {"cell": {"a": 13.741, "b": 2.729, "c": 4.727, "beta": 109.98}, "sites": [["Co", "2a", 0, 0, 0], ["Ni", "2d", 0, 0.5, 0.5], ["Pd", "4i", 0.1591, 0, 0.8252], ["Pd", "4i", 0.3414, 0, 0.6736]], "relaxed_in": "r²SCAN", "starting_structure": "a calculated one from the Alexandria database"}, "values": {"sites": {"Co": {"Vzz_1e21_V_per_m2": -4.38, "asymmetry": 0.52, "Vzz_axis": "along b (towards a neighbouring Co)", "isotope": "59Co", "quadrupole_coupling_size_MHz": 44.4, "highest_NQR_line_MHz": 9.25}, "Ni": {"Vzz_1e21_V_per_m2": 1.45, "asymmetry": 0.72, "isotope": "61Ni", "quadrupole_coupling_size_MHz": 5.68, "highest_NQR_line_MHz": 3.07}, "Pd1": {"Vzz_1e21_V_per_m2": 4.81, "asymmetry": 0.27, "isotope": "105Pd", "quadrupole_coupling_size_MHz": 76.7, "highest_NQR_line_MHz": 22.7}, "Pd2": {"Vzz_1e21_V_per_m2": 5.63, "asymmetry": 0.09, "isotope": "105Pd", "quadrupole_coupling_size_MHz": 89.9, "highest_NQR_line_MHz": 26.9}}}, "ground_state": {"method": "r²SCAN", "program": "our DFT code", "energy_above_hull_meV_per_atom": 32, "magnetic_order": "antiferromagnetic", "kind_of_order_is_decided_in_this_method": false}, "notes_on_the_results": {"notes": ["The gradient at Pd1 and Pd2 is what is left of large parts that cancel. In our repeats of gradients over 0.3 × 10²¹ V/m² that passed our other checks, our DFT code's and VASP's sizes differed by over a quarter at 3 of 36 sites of Pd.", "The gradient at Ni is less sure than the known error says. In our repeats of gradients over 0.3 × 10²¹ V/m² that passed our other checks, our DFT code's and VASP's sizes differed by over a quarter at 17 of 48 sites of Ni, against 4% of the sites of most other elements.", "At Ni, Pd1 and Pd2, a coarser mesh of k-points may change the gradient by up to a quarter, or by 0.04 × 10²¹ V/m² where it is small.", "The remaining notes are on the crystal's structure and ground state.", "Another structure of this formula, one built by analogy with a form of NiPd₄Al, in space group Cmmm, lies 29 meV per atom below the crystal."]}, "run_times": {"this_property": ["Our DFT code, r²SCAN single point with electric field gradients (12 atoms, 1,092 k-points, spin-polarised): 2.1 min on 16 vCPUs (Intel Xeon).", "Our DFT code, r²SCAN single point with electric field gradients on a coarser k-mesh as a check (12 atoms, 504 k-points, spin-polarised): 89 s on 16 vCPUs (Intel Xeon).", "Together these used 58 vCPU-minutes."]}}